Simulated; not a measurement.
{"formula": "Mg2SnGeP4", "space_group": "I-4", "property": "point defect", "of": {"defect": "Sb on Ge's site"}, "method": {"name": "HSE06 supercell at one k-point, with the atoms held where r²SCAN left them after a search in PBEsol, and corrected for its size", "program": "VASP 6.6.1, with our DFT code for the band gap and the permittivities, and pydefect 0.10.1 for the correction", "known_error": "Twenty donors' levels were 0.13 eV from measured ones on average, but the eight deeper than 0.1 eV were 0.3 off and the worst 1.2."}, "notes": ["Charges from +1 to −1 were calculated, in a supercell of 48 atoms whose images lie 10.8 Å apart. There, at one mean-value k-point, away from Γ, VASP relaxed nine defect structures with PBEsol, and then, with r²SCAN, the best at each charge that the defect held. A relaxation stops, often at its first step in the second functional, once it is predicted to gain under 4 meV more in the first or 8 meV in the second, and that gain is counted. One that runs out of steps may have up to 50 meV left. The size correction (after Kumagai and Oba) uses a static permittivity of 10.5 to 11.1 by axis.", "VASP then ran HSE06 on three of the defect's structures and on the perfect cell, with the atoms held. Those are the states that were stable in r²SCAN or might become so, and the hybrid hasn't tested any other charge. The valence-band top is the perfect cell's highest level, moved by r²SCAN's step from its k-point to the true top, and the gap of 2.3 eV is HSE06's by our DFT code. These values leave out spin–orbit coupling, which hardly changes the ground state's gap.", "Only the nearest neighbours are listed, so longer bonds may be left out.", "The remaining notes are on the crystal's structure and ground state.", "The gap in r²SCAN is typically 20 to 30% too narrow, by our tests."], "structure": {"cell": {"a": 5.827, "c": 11.085}, "sites": [["Mg", "2a", 0, 0, 0], ["Mg", "2c", 0, 0.5, 0.25], ["Sn", "2b", 0, 0, 0.5], ["Ge", "2d", 0, 0.5, 0.75], ["P", "8g", 0.2329, 0.2652, 0.6309]], "relaxed_in": "r²SCAN", "starting_structure": "a calculated one from the Open Quantum Materials Database"}, "values": {"host_band_gap_eV": 2.27, "stable_charges": [1, 0, -1], "transition_levels": [{"charges": "+1/0", "above_valence_band_eV": 1.76, "below_conduction_band_eV": 0.51}, {"charges": "0/-1", "above_valence_band_eV": 2.07, "below_conduction_band_eV": 0.2}]}, "ground_state": {"method": "r²SCAN", "program": "our DFT code", "energy_above_hull_meV_per_atom": 7, "magnetic_order": "none"}, "notes_on_the_results": {"notes": ["As the Fermi level rises through the gap, the defect's charge goes from +1 to 0, then −1. (+1/0) lies 1.76 eV above the valence-band top and 0.51 eV below the conduction-band bottom. (0/−1) lies 2.07 eV above the valence-band top and 0.20 eV below the conduction-band bottom.", "Counting from the valence-band top, the study from r²SCAN's energies, in the same gap, has (+1/0) at 1.63 eV; (0/−1) at 2.00 eV.", "At a charge of +1, it has 4 P at 2.49 Å, where Ge had 4 P at 2.34 Å. At a charge of 0, with one unpaired electron and 83% of the atoms' spin on one Sb and four P, it has 4 P at 2.56 Å, where Ge had 4 P at 2.34 Å. At a charge of −1, it has 4 P at 2.59 to 2.69 Å, where Ge had 4 P at 2.34 Å, and lies 0.3 Å off the site."]}, "run_times": {"this_property": ["Our DFT code, r²SCAN single point (8 atoms, 4×4×4 k-mesh): 5 s on 4 vCPUs (Intel Xeon 6975P-C).", "Our DFT code, HSE06 single point with band energies (8 atoms, 4×4×4 k-mesh, bands at 2 k-points): 51 s on 16 vCPUs (AMD EPYC).", "Our DFT code, r²SCAN single point with band energies (8 atoms, 5×5×5 k-mesh, bands at 4 k-points): 8 s on 4 vCPUs (AMD EPYC).", "Our DFT code, r²SCAN DFPT Γ-point phonons, permittivity and Born charges with their ground state (8 atoms, 75 k-points, 7×7×7 k-mesh for the density and further k-points of its own for the field's response): 69 s on 4 vCPUs (AMD EPYC 9R45).", "pydefect, finite-size charge corrections, 15 runs: 2 to 3 s each on 4 vCPUs (Intel Xeon), summing to 31 s.", "Its runs, timed or not, include those on the perfect crystal, and the semilocal search for the defect's structures."]}}